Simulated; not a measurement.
{"material": "Y₂In on AlN(000-1)", "family": "contacts to nitride semiconductors", "design": {"semiconductor": "AlN", "face": "(000-1)", "contact": "Y2In"}, "name": "Y₂In on AlN(000-1)", "semiconductor": "AlN", "semiconductor_face": "(000-1)", "contact": "Y2In", "contact_structure": "relaxed from COD 1539401", "contact_space_group": "P6_3/mmc", "spin": "none, so any magnetic order is left out", "terminating_element": null, "segregated_element": null, "method": "Periodic cells of alternating semiconductor and contact, each with two interfaces and its own orientation of the contact, which takes the strain. The learned potential PET-MAD chose each cell's endings and arrangement. Our DFT code then relaxed all but the semiconductor's middle in r²SCAN (PAW, 480 eV). A barrier joins r²SCAN's Fermi level to the bulk's HSE06 band edges through the electrostatic potential in that middle, with spin–orbit coupling in the valence edge. It is the named face's, and the interface energy is the mean of that face's and the opposite one's. The interface energy is against the bulk semiconductor and the strained contact, whose strain energy is the learned potential's, at the chemical potentials given, which are in the middle of any range that is left free, and against the pure element for any added atoms. That with no reservoir has each cell at the potentials that favour it least, of those that the two crystals allow. A relaxation has settled once its forces are under 0.12 eV/Å and the next step promises under 0.03 eV, or once they are under 0.35 eV/Å and two steps have gained under 0.03 eV.", "check_against_measurements": {"summary": "This method failed its comparison with measurements on such contacts. Against published electron barriers of 13 contacts on GaN and AlN, it was 1.16 eV off (root mean square), though studies of n-type and p-type layers differ by more than that among themselves. Within one study, the difference between two contacts was 1.00 eV off, which is worse than the 0.42 eV of predicting none. AlGaN₂, BN, most compounds and interface energies are unchecked. That comparison came before the search was made to favour stoichiometric faces, and a rerun of most of its cases was still worse than predicting none. The calculated gaps of GaN and AlN are 3.15 and 5.61 eV, against a measured 3.43 (Liu et al., MRS Proceedings) and 6.02 (Physical Review B 82, 075208, 2010). So these values are this method's, and aren't known to be a real contact's.", "properties": {}}, "notes": ["on this polar face the barrier is rough, as the potential's slope in the semiconductor's middle is followed in a straight line to the face", "every interface is clean and at 0 K; the search lets the outer 3 to 4 Å of each crystal mix, which for a reactive metal can take up most or all of the contact, as that may be only 11 Å thick", "the search is short and can miss the lowest arrangement, and the barriers have no image lowering or band bending", "the k-mesh is shifted to leave out the zone's centre, so states at a band's very edge aren't sampled; a negative barrier means that the Fermi level lies in the band, and its size is rough", "VASP supplied the band edges' small steps from the k-mesh to the true extrema, and the spin–orbit shift", "in choosing the cells, any more or less N than a stoichiometric face has was priced at whichever end of the semiconductor's range of chemical potentials favours it least", "the search could add or remove outer atoms, so the element that meets the contact needn't be the one that usually ends this face"], "caution": "Some of these results are doubtful; see the notes after them.", "electron_barrier_eV": 2.77, "hole_barrier_eV": 2.84, "hse06_band_gap_eV": 5.61, "interface_energy_J_per_m2": 1.32, "interface_energy_with_no_reservoir_J_per_m2": 1.45, "values_are": "means over the cells", "cells_without_a_result": 0, "barrier_standard_error_eV": 0.27, "barrier_standard_error_is": "from the 0.27 eV by which such a contact's cells usually scatter", "chemical_potentials_against_the_elements_eV": {"Al": -1.63, "N": -1.63, "Y": -0.38, "In": -0.76}, "cells": [{"contact_face": "(0001)", "contact_strains_percent": [-0.2, -0.2], "area_angstrom2": 25.1, "formula": "Al27In4N27Y9", "electron_barrier_eV": 2.77, "hole_barrier_eV": 2.84, "interface_energy_J_per_m2": 1.32, "rough_electron_barrier_at_the_opposite_face_eV": 3.1, "k_mesh": [6, 6, 1], "largest_force_eV_per_angstrom": 0.022, "relaxation_settled": true, "thickest_mixed_layer_angstrom": 1.9, "contact_atoms": 13, "contact_atoms_over_3.6_angstrom_from_the_semiconductors": 8, "structure_from_the_learned_potential": {"lattice_angstrom": [[4.659, 2.69, 0.0], [-4.659, 2.69, 0.0], [-0.01, 1.808, 38.421]], "species": ["In", "Y", "Al", "Y", "Al", "Al", "N", "N", "N", "Al", "Al", "Al", "N", "N", "N", "Al", "Al", "Al", "N", "N", "N", "Al", "Al", "Al", "N", "N", "N", "Al", "Al", "Al", "N", "N", "N", "Al", "Al", "Al", "N", "N", "N", "Al", "Al", "Al", "N", "N", "N", "Al", "Al", "Al", "N", "N", "N", "Al", "Al", "Al", "N", "N", "N", "Y", "Y", "In", "Y", "In", "Y", "Y", "In", "Y", "Y"], "cartesian_positions_angstrom": [[1.567, 2.672, -14.514], [0.008, -0.011, -13.919], [-1.562, 2.703, -12.897], [1.552, 2.689, -10.982], [-1.554, 2.691, -10.158], [0.001, 5.378, -10.07], [-1.522, 0.913, -9.66], [-0.029, 3.602, -9.658], [-3.107, 3.553, -9.656], [3.086, 3.58, -7.753], [0.016, 3.572, -7.752], [1.557, 0.917, -7.751], [-1.553, 2.689, -7.183], [-0.0, 5.379, -7.191], [1.553, 2.69, -7.159], [-1.552, 2.689, -5.269], [0.0, -0.0, -5.272], [1.554, 2.69, -5.257], [1.552, 0.894, -4.688], [-1.551, 0.896, -4.687], [-0.002, 3.587, -4.688], [1.553, 0.897, -2.781], [-1.553, 0.897, -2.781], [0.0, 3.586, -2.781], [-1.553, 2.69, -2.193], [0.0, 0.0, -2.193], [1.553, 2.69, -2.193], [-1.553, 2.69, -0.294], [0.0, 0.0, -0.294], [1.553, 2.69, -0.294], [1.553, 0.897, 0.294], [-1.553, 0.897, 0.294], [0.0, 3.586, 0.294], [1.553, 0.897, 2.193], [-1.553, 0.897, 2.193], [0.0, 3.586, 2.193], [-1.553, 2.69, 2.781], [0.0, 0.0, 2.781], [1.553, 2.69, 2.781], [-1.552, 2.688, 4.677], [0.002, 0.001, 4.677], [1.553, 2.69, 4.677], [1.556, 0.898, 5.277], [-1.553, 0.893, 5.277], [-0.002, 3.588, 5.277], [-0.007, 3.591, 7.168], [3.106, 3.578, 7.168], [1.561, 0.9, 7.168], [-1.551, 2.674, 7.769], [1.54, 2.696, 7.769], [0.013, 0.008, 7.769], [-1.55, 2.608, 9.655], [1.483, 2.728, 9.654], [0.071, 0.042, 9.655], [-3.037, 3.618, 10.302], [-0.061, 3.63, 10.302], [3.099, 3.511, 10.303], [-1.552, 4.482, 11.832], [-3.099, 1.785, 14.103], [0.008, 1.787, 14.122], [-1.55, 4.477, 15.61], [-3.097, 1.788, 17.383], [0.006, 1.785, 17.407], [-1.548, 4.474, 19.089], [0.013, 1.786, 20.832], [1.564, 4.473, 20.722], [-1.546, 4.474, 22.505]]}, "structure_relaxed_in_r2scan": {"lattice_angstrom": [[4.659, 2.69, 0.0], [-4.659, 2.69, 0.0], [0.009, 1.778, 38.416]], "species": ["In", "Y", "Al", "Y", "Al", "Al", "N", "N", "N", "Al", "Al", "Al", "N", "N", "N", "Al", "Al", "Al", "N", "N", "N", "Al", "Al", "Al", "N", "N", "N", "Al", "Al", "Al", "N", "N", "N", "Al", "Al", "Al", "N", "N", "N", "Al", "Al", "Al", "N", "N", "N", "Al", "Al", "Al", "N", "N", "N", "Al", "Al", "Al", "N", "N", "N", "Y", "Y", "In", "Y", "In", "Y", "Y", "In", "Y", "Y"], "cartesian_positions_angstrom": [[1.556, 2.702, -14.558], [-0.003, 0.007, -13.842], [-1.553, 2.685, -12.866], [1.554, 2.69, -10.944], [-1.554, 2.689, -10.136], [0.001, 5.38, -10.159], [-1.51, 0.915, -9.652], [-0.038, 3.613, -9.654], [-3.11, 3.541, -9.651], [3.093, 3.574, -7.761], [0.017, 3.58, -7.762], [1.55, 0.914, -7.761], [-1.552, 2.689, -7.182], [0.0, 5.379, -7.175], [1.553, 2.69, -7.154], [-1.553, 2.69, -5.277], [0.0, -0.0, -5.273], [1.553, 2.69, -5.263], [1.554, 0.894, -4.68], [-1.551, 0.898, -4.68], [-0.002, 3.587, -4.68], [1.553, 0.897, -2.781], [-1.553, 0.897, -2.781], [0.0, 3.586, -2.781], [-1.553, 2.69, -2.193], [0.0, 0.0, -2.193], [1.553, 2.69, -2.193], [-1.553, 2.69, -0.294], [0.0, 0.0, -0.294], [1.553, 2.69, -0.294], [1.553, 0.897, 0.294], [-1.553, 0.897, 0.294], [0.0, 3.586, 0.294], [1.553, 0.897, 2.193], [-1.553, 0.897, 2.193], [0.0, 3.586, 2.193], [-1.553, 2.69, 2.781], [0.0, 0.0, 2.781], [1.553, 2.69, 2.781], [-1.553, 2.688, 4.68], [0.001, 0.001, 4.68], [1.551, 2.69, 4.68], [1.556, 0.898, 5.271], [-1.553, 0.893, 5.271], [-0.003, 3.588, 5.271], [-0.006, 3.59, 7.171], [3.106, 3.579, 7.171], [1.559, 0.9, 7.171], [-1.552, 2.676, 7.757], [1.541, 2.695, 7.757], [0.011, 0.007, 7.757], [-1.55, 2.609, 9.654], [1.482, 2.727, 9.655], [0.068, 0.041, 9.655], [-3.04, 3.615, 10.282], [-0.058, 3.628, 10.282], [3.099, 3.514, 10.283], [-1.554, 4.481, 11.838], [-3.109, 1.792, 14.118], [-0.001, 1.792, 14.041], [-1.544, 4.481, 15.612], [-3.111, 1.791, 17.361], [-0.004, 1.791, 17.431], [-1.553, 4.481, 19.101], [0.014, 1.791, 20.895], [1.563, 4.48, 20.686], [-1.551, 4.48, 22.497]]}}], "notes_on_the_results": {"notes": ["in its cell the two crystals have mixed, so the interface isn't abrupt: the barrier there is that of the mixed layer found, and not of the contact's own crystal and face, and the interface energy includes the heat of that reaction, as far as this thin cell and short search let it go", "the search could add or remove atoms at the chemical potentials given, as if from a reservoir, and the interface energy includes what that gained; had the two crystals been their only source, with pure elements left over, the same cells would give 1.45 J/m², or less if those elements reacted in turn"]}, "run_times": ["structure search with the learned potential PET-MAD (67 atoms): 472 s on 16 vCPUs (AMD EPYC).", "r²SCAN relaxation in our DFT code (67 atoms): 180 s on 16 vCPUs (Intel Xeon).", "r²SCAN single point in our DFT code (67 atoms): 185 s on 16 vCPUs (Intel Xeon)."]}